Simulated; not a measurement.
{"formula": "C12H10CuN6S2", "space_group": "C2/c", "property": "effective masses", "method": {"name": "r²SCAN+rVV10 without spin–orbit coupling or phonons, as the bare bands' conductivity masses, averaged over each edge's carriers at 300 K", "program": "The DFT code and BoltzTraP2 26.3.1", "known_error": "We have no test on magnets or on crystals of molecules or on bands as narrow as its electrons', whose masses depend strongly on the functional, and whose real carriers often hop as small polarons."}, "notes": ["A carrier's mass is the harmonic mean over directions.", "The distance to the next band is the least at one k-point, among the states within 0.1 eV of the edge.", "The moments are held in their order, which a real crystal may have lost at 300 K. Another order, even of nearly the same energy, can halve or double a heavy mass.", "Values are capped at 50 mₑ. A heavier mass is only rough, and the interpolation's noise can make it far too light.", "Coordinates of k are in the reciprocal axes of the conventional cell.", "The remaining notes are on the crystal's structure and ground state.", "Without a U, the gap in r²SCAN+rVV10 of a compound with moments on an open d shell can be several times too narrow.", "r²SCAN+rVV10 can choose the wrong magnetic order, or give one to a crystal that really has none."], "caution": "Some of these results are doubtful; see the notes after them.", "values": {"electron_mass_mₑ": "over 50", "electron_masses_by_direction_mₑ": {"along a": 30, "along b": "over 50", "along c": "over 50"}, "electron_density_of_states_mass_mₑ": 16, "effective_density_of_conduction_states_at_300_K_per_cm3": 1.6e+21, "conduction_bottom_at": "near k = (0.6, 0, −0.09)", "distance_to_the_next_conduction_band_of_its_spin_eV": 1.05, "hole_mass_mₑ": 2.1, "hole_masses_by_direction_mₑ": {"at 14° from [101]": 0.89, "at 4° from [10−1]": 5.7, "along b": 10}, "hole_density_of_states_mass_mₑ": 4.3, "effective_density_of_valence_states_at_300_K_per_cm3": 2.2e+20, "valence_top_at": "near k = (0.61, 0, 0.35)", "distance_to_the_next_valence_band_of_its_spin_eV": 0.14}, "structure": {"cell": {"a": 8.641, "b": 14.848, "c": 10.34, "beta": 89.66}, "sites": [["Cu", "4e", 0, 0.1042, 0.25], ["C", "8f", 0.0755, 0.2876, 0.2815], ["C", "8f", 0.1247, 0.2346, 0.6312], ["C", "8f", 0.152, 0.3614, 0.3407], ["C", "8f", 0.1609, 0.0434, 0.9077], ["C", "8f", 0.1928, 0.1512, 0.6228], ["C", "8f", 0.2143, 0.3071, 0.6713], ["N", "8f", 0.083, 0.4416, 0.3647], ["N", "8f", 0.1225, 0.015, 0.3381], ["N", "8f", 0.1419, 0.2048, 0.2877], ["H", "8f", 0.0327, 0.4478, 0.1391], ["H", "8f", 0.0062, 0.2447, 0.6012], ["H", "8f", 0.145, 0.4932, 0.402], ["H", "8f", 0.1298, 0.0943, 0.584], ["H", "8f", 0.1722, 0.3757, 0.67], ["S", "8f", 0.2176, 0.1223, 0.0046]], "relaxed_in": "r²SCAN+rVV10", "starting_structure": "a measured one from the Crystallography Open Database"}, "ground_state": {"method": "r²SCAN+rVV10", "program": "dft", "energy_above_hull_meV_per_atom": 204, "magnetic_order": "antiferromagnetic", "kind_of_order_is_decided_in_this_method": false}, "notes_on_the_results": {"notes": ["The conduction band comes within 0.02 eV of its bottom at a point near k = (0.61, 0, 0.35) too.", "Electrons, whose edge lies at a point near k = (0.6, 0, −0.09): 30.0 mₑ along a, 60 along b and 700 along c, with a harmonic mean of 58. Their band comes within 0.02 eV of that edge at a point near k = (0.61, 0, 0.35), where the gap counts as direct. Their density-of-states mass, with all bands and valleys, is 16.0 mₑ. At the edge's own wavevector, the next band of its spin lies 1.12 eV higher. Among the states within 0.1 eV of the edge, that vertical distance falls to about 1.05 eV.", "The gap of these bands, 0.99 eV, is well under HSE06's, 2.30, but HSE06 can overstate the gaps of such compounds, so either may be the nearer.", "The remaining notes are on the crystal's structure and ground state.", "Its volume ends 6% smaller than in the measured structure from which it began. The calculation leaves out thermal and zero-point expansion.", "The magnetic order is undecided, since the lowest states are too close to rank with confidence."]}, "run_times": {"this_property": ["r²SCAN+rVV10 single point with band energies, 7 runs (62 atoms, 63 k-points, spin-polarised): from 44 s (bands at 10 k-points) to 11 min (bands at 320 k-points) on 16 vCPUs, summing to 29 min.", "BoltzTraP2, band interpolation and Boltzmann transport (62 atoms, 6 bands, 467 irreducible k-points): 13 s on 4 vCPUs (AMD EPYC).", "Together these used 7.8 vCPU-hours."]}}